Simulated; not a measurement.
{"formula": "Sc2ZrGa2", "space_group": "P4/mbm", "property": "optical response and colour of a metal", "method": {"name": "r²SCAN", "program": "dft", "known_error": "In our tests on 21 metals, its reflectance near 633 nm missed the measured one by 4 percentage points in the median, but by 19 to 28 in copper, TiN and AuAl₂, and in an earlier test by 38 in VN."}, "notes": ["The spectrum is that of independent particles, without local fields or spin–orbit coupling. The free electrons' damping isn't calculated, but taken as 0.1 eV. The transitions between bands are smeared by 0.1 eV, and their lifetimes, which would smooth peaks and dips, are left out.", "A reflectance is a flat surface's at normal incidence, and the colour is that of its mirror reflection in daylight. They and ε are means over polarisations. The film is free-standing and has that mean ε, and the sunlight is AM1.5G. The sphere is far smaller than the wavelength, and a value for a range is a mean over photon energy. The dip is the lowest clear local minimum from 390 to 750 nm, and its place is only rough.", "These are the figures of the magnetic order that is given, and can change much with that order. The plasma energy and colour can be far off if the moments are false.", "The lowest plasmon is taken as the first energy at which ε₁ rises through zero with an ε₂ under 2, or under 5 if that zero is sharp. The strongest peak of energy loss can lie far higher. Over 8 eV ε₁ often grazes zero, so the plasmon can be many eV wide, and another zero could have counted. Its energy hasn't been tested against measurement.", "The remaining notes are on the crystal's structure and ground state.", "r²SCAN can give a metal moments that are too large, or that the real one lacks, and can choose the wrong order."], "values": {"unscreened_plasma_energy_of_free_electrons_eV": 3.77, "least_unscreened_plasma_energy_over_polarisations_eV": 2.53, "polarisation_of_plasmon_and_onset": "along c", "lowest_plasmon_eV": 15.07, "interband_onset_eV": null, "reflectance_percent": {"450 nm": 41, "550 nm": 40, "633 nm": 49, "650 nm": 51}, "permittivity_at_633_nm": {"ε1": -1.8, "ε2": 11}, "dip_in_reflectance": {"wavelength_nm": 480, "reflectance_percent": 39}, "interband_ε2": {"0.5 eV": 53, "0.75 eV": 37, "1 eV": 23, "1.25 eV": 20, "1.5 eV": 19, "2 eV": 11, "3 eV": 11, "5 eV": 8.5}, "plasmonic_quality_−ε1/ε2_at_633_nm": 0.16, "colour_CIELAB": {"L*": 71, "a*": 6, "b*": 2, "C*": 6}, "sunlight_absorbed_by_an_opaque_piece_percent": 46, "daylight_through_a_10_nm_film_percent": 39, "width_of_hyperbolic_range_eV": 0.0, "absorption_of_a_small_sphere_in_water_um2_per_um3": {"400 to 700 nm": 19, "700 to 1350 nm": 6.5}, "mean_interband_ε2_from_800_to_2500_nm": 28}, "structure": {"cell": {"a": 7.562, "c": 3.536}, "sites": [["Sc", "4g", 0.1759, 0.6759, 0], ["Zr", "2b", 0, 0, 0.5], ["Ga", "4h", 0.3762, 0.8762, 0.5]], "relaxed_in": "r²SCAN", "starting_structure": "a calculated one from the Alexandria database"}, "ground_state": {"method": "r²SCAN", "program": "dft", "energy_above_hull_meV_per_atom": 94, "magnetic_order": "ferromagnetic"}, "notes_on_the_results": {"notes": ["The free electrons' plasma energy is 3.77 eV (2.5 across c and 5.5 along c). The plasmon is given for light polarised along c, where the crystal conducts best. That polarisation's ε₁ first rises through zero at 2.21 eV, but with an ε₂ of 8.6 that is too damped to count as a plasmon. The lowest zero that is sharp, or has little loss, is the plasmon at 15.07 eV.", "For light polarised along c, the ε₂ of the transitions between bands is already over 1 at 0.3 eV, the lowest energy that is looked at, so no onset is given. A clear window, in which it stays under 1 just above the plasmon, is looked for only where the plasmon lies under 5 eV.", "At 633 nm, depending on the polarisation, it reflects 48% across c and 51% along c, a contrast of 3 points.", "The absorption of a small sphere of it in water has no strong, clear peak between 0.5 and 5 eV, but rises to 50 μm² per μm³ by 5 eV. The sphere's plasmon needs ε₁ near −3.5 and a small ε₂.", "From 2.84 eV to 3.45 eV, ε₁ is negative for one polarisation and positive for another, and that is the widest of several such stretches. But to count as hyperbolic it has to be larger in size than ε₂ in both, and no such range is 0.05 eV wide. Within that stretch it comes nearest at 3.16 eV, where ε is 3.5 + 12i across c and −1.2 + 9.6i along c."]}, "run_times": {"this_property": ["r²SCAN single point with independent-particle optics (10 atoms, 512 k-points, 155 bands, k·p interpolation between the k-points, spin-polarised): 1.8 min on 16 vCPUs (Intel Xeon)."]}}